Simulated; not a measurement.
{"formula": "Ag3PO4", "space_group": "I-42m", "property": "surface energy and band edges", "of": {"face": "(1 1 0)", "termination": "half a plane of Ag, with O at 0.46 Å beneath it as cut"}, "method": {"name": "r²SCAN on a slab, with HSE06 for the band edges that are marked so", "program": "dft", "known_error": "In our tests on ten faces, ionisation energies were on average 0.4 eV off in HSE06 and 0.8 in r²SCAN, and up to 1.1 and 1.7 too low (MgO), and seven faces' affinities 0.3 and 0.4 eV off on average, and up to 0.9 and 1.2; the surface energy is untested."}, "notes": ["The cut leaves half of one plane on each side, and a face that ends in a whole plane can have very different values.", "The cut breaks 18.1 Ag–O (2.34 to 2.36 Å) bonds per nm², for the two new faces together.", "The slab is bare and stoichiometric. A learned potential (PET-OMat) chose its cut and starting positions, from which r²SCAN relaxed it, with its middle held. A reconstruction may have been missed.", "The remaining notes are on the crystal's structure and ground state.", "r²SCAN puts Cu's and Ag's filled d levels too high, so such a compound's gap is typically 0.8 to 1.5 eV too narrow, and can close."], "caution": "Some of these results are doubtful; see the notes after them.", "structure": {"cell": {"a": 4.874, "c": 9.634}, "sites": [["Ag", "2a", 0, 0, 0], ["Ag", "4d", 0, 0.5, 0.25], ["P", "2b", 0, 0, 0.5], ["O", "8i", 0.1831, 0.1831, 0.4074]], "relaxed_in": "r²SCAN", "starting_structure": "a calculated one from the Open Quantum Materials Database", "slab": {"atoms": 40, "thickness_A": 17.2, "surface_cell": {"a": 5.92, "b": 5.92, "gamma": 108.8}}}, "values": {"surface_energy_J_per_m2": 0.45, "ionisation_energy_eV": 6.4, "electron_affinity_eV": 5.94, "ionisation_energy_hse06_eV": 7.23, "electron_affinity_hse06_eV": 5.55, "gap_at_face_eV": 0.45, "tensile_surface_stress_averaged_over_directions_N_per_m": -0.2, "outer_atoms_move_out_from_slab_middle_A": {"Ag": -0.75}}, "ground_state": {"method": "r²SCAN", "program": "dft", "energy_above_hull_meV_per_atom": 35, "magnetic_order": "none"}, "notes_on_the_results": {"notes": ["Relaxed in a learned potential, the crystal itself gains a little by distorting, which may have lowered this surface energy by up to 0.03 J/m².", "The remaining notes are on the crystal's structure and ground state.", "The crystal lies 35 meV per atom above another structure of this formula, one built by analogy with a form of Ag₃VO₄, in space group C2/c.", "Another structure of this formula, a measured one (COD 1007043) in space group P-43n, lies 23 meV per atom below the crystal."]}, "run_times": {"this_property": ["The learned potential PET-OMat, first guess at the structure, which DFT may not use (8 atoms): 13 s on 4 vCPUs (AMD EPYC).", "The learned potential PET-OMat, screening and relaxations of candidate slabs, 4 runs (at most 128 atoms): from 96 s (1 face) to 8.3 min (12 faces) on 16 vCPUs (Intel Xeon), summing to 15 min.", "r²SCAN single point, 13 runs: from 37 s (32 atoms, 25 k-points, cell with vacuum) to 7.9 min (72 atoms, 50 k-points, cell with vacuum) on 16 vCPUs (Intel Xeon), summing to 28 min.", "r²SCAN single point, 7 runs: from 12 s (8 atoms, 250 k-points) to 53 s (24 atoms, 25 k-points, cell with vacuum) on 4 vCPUs (Intel Xeon), summing to 3.6 min.", "r²SCAN relaxation in a fixed cell, 8 runs (cell with vacuum): from 24 s (24 atoms, 16 k-points, 6 steps) to 3.8 min (80 atoms, 12 k-points, 8 steps) on 16 vCPUs (Intel Xeon), summing to 16 min.", "r²SCAN single point with band energies, 4 runs (cell with vacuum): from 72 s (48 atoms, 25 k-points, bands at 22 k-points) to 4.3 min (80 atoms, 18 k-points, bands at 18 k-points) on 16 vCPUs (Intel Xeon), summing to 11 min.", "r²SCAN single point with band energies (8 atoms, 147 k-points, bands at 1 k-point): 6 s on 4 vCPUs (Intel Xeon).", "HSE06 single point with band energies (8 atoms, 147 k-points, bands at 3 k-points): 23 s on 16 vCPUs (Intel Xeon).", "HSE06 single point, 2 runs (9 k-points, cell with vacuum): 60 s (24 atoms) and 4.3 min (32 atoms) on 16 vCPUs (Intel Xeon).", "Together these used 20 vCPU-hours.", "These runs were for 5 cuts of its faces together."]}}